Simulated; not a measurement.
{"formula": "Ca2AgZnF8", "space_group": "P-1", "property": "lattice thermal conductivity", "of": {"temperature_K": 300}, "method": {"name": "harmonic phonons by finite displacements in r²SCAN", "program": "Our DFT code for the forces and phonopy 4.13 for the interpolation, with our own scripts for the force constants and sums", "known_error": "In our tests of r²SCAN, 11 of 136 crystals with a measured structure had an imaginary mode, and in 7 crystals whose lowest mode was at 20i to 73i cm⁻¹, VASP's lay within 9 cm⁻¹ of it."}, "notes": ["Wavevectors q are in the reciprocal axes of the conventional cell.", "The remaining notes are on the crystal's structure and ground state.", "r²SCAN can choose the wrong magnetic order, or give one to a crystal that really has none."], "caution": "The crystal's structure or ground state is in some doubt; see the notes after the results.", "structure": {"cell": {"a": 3.898, "b": 5.313, "c": 7.666, "alpha": 83.89, "beta": 89.34, "gamma": 83.41}, "sites": [["Ag", "1a", 0, 0, 0], ["Ca", "2i", 0.4995, 0.497, 0.2573], ["Zn", "1b", 0, 0, 0.5], ["F", "2i", 0.0469, 0.2468, 0.2914], ["F", "2i", 0.0508, 0.2421, 0.764], ["F", "2i", 0.4315, 0.7643, 0.4766], ["F", "2i", 0.4462, 0.7456, 0.9798]], "relaxed_in": "r²SCAN", "starting_structure": "a calculated one from the Alexandria database"}, "values": {"conductivity_W_per_m_K": null}, "ground_state": {"method": "r²SCAN", "program": "our DFT code", "energy_above_hull_meV_per_atom": 54, "magnetic_order": "ferromagnetic", "kind_of_order_is_decided_in_this_method": false}, "notes_on_the_results": {"notes": ["No conductivity was calculated, since the Boltzmann equation needs every phonon to be real.", "There are imaginary modes at 8 of the 8 wavevectors that were calculated. The lowest calculated mode is 77i cm⁻¹ at q = (1/2, 0, 0). It has 57% of its kinetic energy on F, 30% on Zn and 13% on Ag. So the crystal would distort at 0 K, unless zero-point motion prevents it. Heat can make such a structure stable, which harmonic phonons can't show.", "The remaining notes are on the crystal's structure and ground state.", "The magnetic order is undecided, since the lowest states are too close to rank with confidence.", "The gap depends on the order: in r²SCAN and on the same k-points, another state, with opposed spins and no net moment, has a gap that is 0.09 eV wider.", "Without a U, the gap in r²SCAN of a compound with moments on an open d shell can be several times too narrow."]}, "run_times": {"this_property": ["Our DFT code, r²SCAN single point, 178 runs (spin-polarised): from 14 s (12 atoms, 192 k-points) to 46 s (24 atoms, 96 k-points) on 16 vCPUs (AMD EPYC), summing to 89 min.", "Our DFT code, PBEsol+U single point, 4 runs (12 atoms, spin-polarised): from 7 s (36 k-points, light settings) to 16 s (60 k-points) on 4 vCPUs (AMD EPYC), summing to 45 s.", "Our DFT code, PBEsol+U single point (12 atoms, 240 k-points, spin-polarised): 12 s on 16 vCPUs (AMD EPYC).", "Our DFT code, PBEsol+U search for the lowest filling of the orbitals, 2 runs (12 atoms, 18 k-points, spin-polarised, light settings): 5 to 7 s each on 4 vCPUs (AMD EPYC).", "Our DFT code, PBEsol+U relaxation (12 atoms, 60 k-points, spin-polarised, 5 steps): 14 s on 16 vCPUs (AMD EPYC).", "Our DFT code, PBEsol+U single point with band energies, 3 runs (12 atoms, 240 k-points, spin-polarised): from 9 s (bands at 15 k-points) to 16 s (bands at 241 k-points) on 16 vCPUs (AMD EPYC), summing to 40 s.", "Our DFT code, PBEsol+U DFPT permittivity and Born charges with their ground state (12 atoms, 100 k-points, further k-points of its own for the field's response, spin-polarised): 49 s on 16 vCPUs (AMD EPYC).", "phonopy, phonon spectrum and thermal properties from given force constants (12 atoms): 15 s on 4 vCPUs (Intel Xeon).", "phonopy, phonon density of states from given force constants (12 atoms): 6 s on 4 vCPUs (Intel Xeon).", "Together these used 24 vCPU-hours."]}}